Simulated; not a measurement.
{"material": "amorphous SiO₂/largely crystalline HfO₂ with an oxide layer of Ho, at 10.9×10¹⁴ cations/cm²", "family": "thinner and thicker dipole layers between amorphous silica and largely crystalline hafnia", "design": {"dopant": "Ho", "codopant": null, "share": 50, "cations": 12}, "added_cations_1e14_per_cm2": {"Ho": 10.88}, "method": "Learned potentials made this structure. NEP89 quenched the two films, and PET-MAD relaxed them, and then, with every mass set to 25 u, melted the middle of the stack at 5000 K, held it at 3200 K for 4.5 ps, cooled it to 1400 K in 9 ps and then to 100 K, and relaxed it. r²SCAN in our DFT code at 500 eV (PAW, Γ point, dipole correction) then relaxed it for up to 12 steps, towards 0.12 eV/Å. Atoms tagged 0 stayed where the potentials put them, and those tagged 2 moved as one body. The undoped stacks' and crystalline oxides' values were calculated beforehand in our DFT code, with the same PAW files. A threshold shift is the vacuum step of a blank, which is the same stack with a layer of HfO₂, less this stack's. The learned potential is poor for open 4f shells, so it melted Y in place of Ho, and only the DFT relaxation tells the two apart. There Ho is trivalent, with its 4f electrons held in the core, so their levels are left out of the gap. The blank's layer has as many cations as this one. What HSE06 adds to the blank is taken from a blank with eight. No cell was tested for whether bonds still join the silica to the hafnia.", "check_against_measurements": "At this dose the method failed its check. With La, Al and Y, mean shifts from the blank were 0.37 V off, where predicting no shift gives 0.29, though the three came out in the measured order. From the stack with no layer, which wasn't the check's zero, they were 0.20 V off. The measured values were interpolated or scaled from other doses, and the other elements and quantities are unchecked at this one. No measured shift was compared for Ho.", "limits": "There is no silicon channel, gate metal or fixed charge, and the layer was put at the interface by hand. The potentials have no explicit long-range electrostatics. PET-MAD's energies favour large dipoles more than r²SCAN's do, so it probably exaggerates differences between layers. The slab's free faces can set its gap. The melt's height is fixed by an assumed volume for each oxide, which the added thickness mostly repeats.", "note": "This is one small glass. Its step scatters from glass to glass by 0.6 to 1.2 V, depending on the layer, so only the mean of many is a prediction. A state's shares are as our DFT code divides it among the atoms, and another division would give other shares.", "caution": "Some of these results are doubtful; see the notes after them.", "zero_of_the_shifts": "The blank only adds HfO₂ to HfO₂, which should shift nothing, yet its vacuum step lies 0.41 ± 0.05 V from that of the stack with no layer, for an unknown cause. So the zero of these shifts is unsure by about that much, and those from the blank were mostly more negative than the measured ones.", "threshold_shift_of_all_cells_V": {"mean": -0.715, "standard_error": 0.075, "cells": 128, "mean_from_the_stack_with_no_layer": -0.305}, "r2SCAN": {"vacuum_step_hafnia_less_silica_eV": -1.348, "slab_gap_eV": 3.984, "highest_filled_state_shares": {"O": 0.95, "Si": 0.02, "Hf": 0.01, "Ho": 0.02}, "lowest_empty_state_shares": {"O": 0.4, "Si": 0.0, "Hf": 0.6, "Ho": 0.0}, "threshold_shift_V": -0.677, "largest_force_left_eV_per_angstrom": 0.093, "dopants": {"Ho": {"effective_coordination_number": 5.34, "oxygen_bond_angstrom": 2.243, "share_of_its_oxygens_on_Si": 0.54, "share_of_its_oxygens_on_Hf": 0.36}}, "Si_O_Si_bridges": 38, "oxygens_on_one_Si": 21, "O_O_bonds": 0}, "structure_from_the_learned_potentials": {"cell_angstrom": [10.5, 10.5, 31.0], "elements": "O Si Si Si O O O Si O O O O O O O Si O O Si Si O O Si O O Si O O Si O Si O Si O Si O O O Si O O O O O Si Si O O O Si O O O O Si O O Si O O O O O Si O Si O Si Si Si O O O O O Hf O Hf O O Hf Hf Hf Hf Hf O O O Hf O O O O Hf O Hf O O O O O O O O O O O O O Hf O Hf Hf O Hf Hf O O O O Hf Hf O O O Hf O O Hf O Hf Hf Hf O O O Hf O O O O Hf O O Ho Ho Ho Ho Ho Ho O O O O O Ho O O Ho O Ho Ho O O O O O O O O Ho O Ho O", "tags": "111010100110101011000100100011101000011111101111011010101000010100111010111121111111212121222221221212221222122122211111211122211122221122122121111111111111111111111111111111", "positions_angstrom": [[0.077, 0.045, 12.313], [9.673, 7.047, 15.881], [4.156, 5.502, 11.914], [6.634, 8.382, 7.704], [7.734, 1.944, 12.287], [3.826, 2.789, 9.019], [6.162, 2.609, 10.309], [9.465, 2.589, 8.472], [0.504, 2.255, 8.008], [8.113, 3.614, 17.106], [1.226, 8.222, 10.544], [0.215, 10.23, 7.966], [9.116, 8.736, 10.454], [9.564, 5.928, 6.285], [3.262, 9.392, 11.768], [0.152, 10.073, 6.33], [0.214, 2.738, 12.188], [3.994, 3.977, 11.304], [8.408, 1.641, 6.035], [4.251, 2.934, 7.48], [5.741, 6.997, 7.706], [2.226, 1.187, 12.817], [5.97, 5.375, 7.627], [7.142, 5.053, 6.563], [7.597, 6.776, 10.057], [5.689, 0.572, 6.297], [8.088, 7.968, 7.161], [10.138, 7.206, 8.595], [0.911, 1.357, 11.805], [3.265, 6.692, 11.197], [6.858, 5.43, 10.48], [8.391, 1.663, 7.67], [4.535, 2.676, 10.482], [6.766, 9.087, 9.146], [2.854, 0.858, 6.343], [1.548, 0.157, 5.671], [4.211, 0.313, 5.627], [1.241, 1.056, 10.205], [10.296, 7.491, 10.22], [8.107, 4.563, 14.319], [5.713, 5.849, 11.513], [7.011, 3.156, 19.409], [1.781, 7.779, 13.172], [4.683, 4.481, 7.18], [7.149, 4.415, 18.288], [7.502, 8.328, 10.414], [5.181, 7.296, 18.129], [7.89, 4.382, 11.194], [3.076, 2.492, 6.418], [8.078, 3.41, 15.405], [10.1, 6.29, 11.262], [6.43, 4.784, 9.063], [9.17, 7.263, 14.335], [9.149, 4.119, 8.076], [5.168, 6.255, 16.856], [2.651, 0.53, 7.953], [6.972, 8.793, 11.856], [9.586, 7.378, 7.062], [9.504, 0.503, 5.637], [8.792, 3.213, 5.636], [6.974, 1.133, 5.446], [4.205, 1.278, 11.21], [6.045, 9.573, 6.792], [3.624, 0.355, 12.419], [5.433, 1.809, 7.334], [8.686, 4.574, 6.582], [8.917, 2.282, 9.996], [7.639, 2.771, 10.949], [2.399, 8.002, 11.666], [1.196, 0.878, 8.587], [9.913, 5.537, 16.303], [10.424, 8.464, 6.164], [8.551, 10.355, 21.468], [3.431, 5.318, 19.77], [1.407, 10.408, 21.743], [8.425, 6.599, 20.248], [10.204, 1.209, 23.738], [3.326, 3.988, 21.394], [4.979, 7.873, 21.848], [4.954, 5.144, 21.763], [4.741, 1.147, 19.864], [10.161, 3.972, 21.471], [10.229, 9.214, 21.386], [6.736, 9.387, 21.453], [6.704, 4.988, 25.127], [1.571, 5.067, 21.566], [4.955, 8.94, 25.491], [3.121, 2.676, 19.698], [4.956, 7.572, 24.021], [3.653, 5.79, 16.476], [3.2, 3.737, 23.541], [6.704, 6.455, 23.732], [10.207, 3.737, 23.544], [10.204, 4.986, 25.13], [3.202, 1.208, 23.736], [10.233, 4.577, 17.99], [4.951, 3.69, 25.492], [1.457, 8.936, 25.493], [6.489, 9.843, 15.777], [10.203, 6.456, 23.736], [4.843, 10.352, 21.514], [1.456, 3.689, 25.504], [1.453, 0.879, 25.553], [8.454, 0.883, 25.552], [0.971, 3.231, 17.2], [8.45, 6.134, 25.55], [6.711, 3.735, 23.544], [4.955, 0.881, 25.545], [8.39, 5.158, 21.683], [4.954, 2.322, 24.02], [6.711, 8.985, 23.538], [1.45, 1.371, 20.281], [1.453, 7.571, 24.018], [1.453, 6.133, 25.551], [8.455, 7.573, 24.019], [1.546, 6.478, 20.112], [3.281, 2.572, 16.0], [8.528, 7.862, 21.9], [8.461, 0.054, 17.852], [5.028, 0.657, 17.903], [10.204, 10.233, 25.124], [3.118, 9.231, 21.432], [3.118, 7.854, 19.958], [5.999, 6.906, 15.665], [3.206, 6.457, 23.736], [6.706, 10.236, 25.123], [10.206, 8.985, 23.537], [6.598, 0.251, 19.872], [6.685, 3.993, 21.418], [6.868, 8.079, 19.912], [1.453, 2.324, 24.027], [8.456, 2.326, 24.025], [3.203, 10.232, 25.123], [8.459, 3.691, 25.502], [8.442, 2.645, 21.806], [1.451, 2.585, 21.89], [3.203, 4.985, 25.128], [6.708, 1.207, 23.733], [0.016, 0.103, 19.619], [4.956, 6.133, 25.554], [8.457, 8.939, 25.494], [4.925, 6.703, 20.178], [3.203, 8.984, 23.536], [1.383, 7.825, 21.857], [0.208, 9.125, 14.098], [8.432, 0.602, 15.698], [4.991, 1.213, 15.665], [1.19, 2.517, 15.115], [7.018, 8.208, 14.303], [8.531, 1.33, 19.778], [1.397, 5.65, 18.244], [0.686, 7.769, 15.908], [10.174, 5.431, 20.027], [10.208, 7.934, 19.725], [3.895, 5.601, 13.465], [2.994, 4.008, 17.704], [10.35, 2.825, 19.761], [8.769, 8.028, 16.836], [6.492, 9.354, 17.911], [4.497, 0.266, 13.744], [2.302, 6.178, 14.732], [10.33, 9.333, 17.718], [9.443, 2.51, 15.195], [5.032, 2.571, 21.598], [8.334, 5.556, 18.423], [8.561, 9.816, 13.946], [6.876, 2.272, 15.349], [3.0, 0.116, 19.807], [6.56, 5.483, 19.926], [1.06, 4.539, 14.228], [9.806, 4.713, 12.864], [5.757, 4.787, 17.486], [8.469, 0.02, 11.958], [0.188, 0.034, 15.818]]}, "structure_after_r2SCAN": {"cell_angstrom": [10.5, 10.5, 31.0], "elements": "O Si Si Si O O O Si O O O O O O O Si O O Si Si O O Si O O Si O O Si O Si O Si O Si O O O Si O O O O O Si Si O O O Si O O O O Si O O Si O O O O O Si O Si O Si Si Si O O O O O Hf O Hf O O Hf Hf Hf Hf Hf O O O Hf O O O O Hf O Hf O O O O O O O O O O O O O Hf O Hf Hf O Hf Hf O O O O Hf Hf O O O Hf O O Hf O Hf Hf Hf O O O Hf O O O O Hf O O Ho Ho Ho Ho Ho Ho O O O O O Ho O O Ho O Ho Ho O O O O O O O O Ho O Ho O", "tags": "111010100110101011000100100011101000011111101111011010101000010100111010111121111111212121222221221212221222122122211111211122211122221122122121111111111111111111111111111111", "positions_angstrom": [[0.116, 0.069, 12.089], [9.802, 7.132, 15.607], [4.227, 5.541, 11.847], [6.634, 8.382, 7.704], [7.764, 1.948, 12.267], [3.826, 2.789, 9.019], [6.204, 2.628, 10.286], [9.465, 2.589, 8.472], [0.504, 2.255, 8.008], [8.349, 3.632, 16.775], [1.284, 8.23, 10.444], [0.215, 10.23, 7.966], [9.162, 8.735, 10.406], [9.564, 5.928, 6.285], [3.349, 9.393, 11.56], [0.152, 10.073, 6.33], [0.372, 2.763, 12.142], [4.057, 4.011, 11.269], [8.408, 1.641, 6.035], [4.251, 2.934, 7.48], [5.741, 6.997, 7.706], [2.276, 1.087, 12.774], [5.97, 5.375, 7.627], [7.142, 5.053, 6.563], [7.657, 6.774, 10.011], [5.689, 0.572, 6.297], [8.088, 7.968, 7.161], [10.138, 7.206, 8.595], [1.002, 1.371, 11.726], [3.354, 6.694, 11.047], [6.918, 5.435, 10.454], [8.391, 1.663, 7.67], [4.578, 2.706, 10.455], [6.766, 9.087, 9.146], [2.854, 0.858, 6.343], [1.548, 0.157, 5.671], [4.211, 0.313, 5.627], [1.371, 1.106, 10.161], [10.345, 7.506, 10.183], [8.183, 4.68, 14.062], [5.797, 5.871, 11.497], [7.238, 3.178, 19.022], [1.902, 7.813, 13.033], [4.683, 4.481, 7.18], [7.37, 4.468, 17.932], [7.549, 8.319, 10.367], [5.45, 7.34, 17.727], [7.972, 4.389, 11.131], [3.076, 2.492, 6.418], [8.214, 3.477, 15.086], [10.173, 6.305, 11.214], [6.43, 4.784, 9.063], [9.354, 7.353, 14.054], [9.149, 4.119, 8.076], [5.386, 6.274, 16.479], [2.651, 0.53, 7.953], [7.034, 8.827, 11.796], [9.586, 7.378, 7.062], [9.504, 0.503, 5.637], [8.792, 3.213, 5.636], [6.974, 1.133, 5.446], [4.245, 1.312, 11.171], [6.045, 9.573, 6.792], [3.689, 0.304, 12.306], [5.433, 1.809, 7.334], [8.686, 4.574, 6.582], [8.945, 2.247, 10.0], [7.669, 2.791, 10.941], [2.494, 8.0, 11.52], [1.196, 0.878, 8.587], [10.13, 5.614, 15.937], [10.424, 8.464, 6.164], [8.816, 10.413, 21.029], [3.681, 5.37, 19.328], [1.66, 10.466, 21.304], [8.689, 6.668, 19.804], [10.473, 1.249, 23.283], [3.584, 4.041, 20.95], [5.246, 7.92, 21.402], [5.211, 5.196, 21.327], [5.004, 1.197, 19.467], [10.414, 4.038, 21.028], [10.489, 9.268, 20.941], [7.0, 9.433, 21.014], [6.973, 5.028, 24.672], [1.836, 5.12, 21.114], [5.224, 8.98, 25.036], [3.384, 2.73, 19.256], [5.224, 7.612, 23.566], [3.854, 5.826, 16.186], [3.469, 3.778, 23.086], [6.973, 6.496, 23.277], [10.476, 3.778, 23.089], [10.472, 5.027, 24.674], [3.471, 1.249, 23.28], [10.461, 4.592, 17.602], [5.22, 3.731, 25.036], [1.726, 8.977, 25.038], [6.703, 9.92, 15.445], [10.472, 6.497, 23.281], [5.097, 10.396, 21.09], [1.725, 3.73, 25.048], [1.722, 0.92, 25.098], [8.723, 0.923, 25.097], [1.178, 3.218, 16.834], [8.719, 6.175, 25.095], [6.98, 3.776, 23.088], [5.224, 0.921, 25.09], [8.642, 5.218, 21.23], [5.224, 2.362, 23.565], [6.98, 9.025, 23.083], [1.704, 1.421, 19.838], [1.722, 7.612, 23.563], [1.722, 6.173, 25.096], [8.724, 7.614, 23.564], [1.826, 6.519, 19.648], [3.466, 2.585, 15.632], [8.801, 7.915, 21.458], [8.662, 0.132, 17.478], [5.266, 0.682, 17.522], [10.473, 10.274, 24.669], [3.371, 9.281, 20.983], [3.386, 7.908, 19.509], [6.184, 6.908, 15.269], [3.475, 6.498, 23.281], [6.975, 10.277, 24.668], [10.475, 9.026, 23.082], [6.856, 0.3, 19.462], [6.944, 4.044, 20.99], [7.137, 8.125, 19.485], [1.722, 2.364, 23.572], [8.725, 2.366, 23.57], [3.472, 10.273, 24.668], [8.728, 3.732, 25.047], [8.704, 2.696, 21.37], [1.718, 2.638, 21.436], [3.472, 5.026, 24.672], [6.977, 1.248, 23.278], [0.254, 0.178, 19.191], [5.225, 6.174, 25.098], [8.726, 8.98, 25.039], [5.177, 6.745, 19.743], [3.472, 9.025, 23.081], [1.641, 7.87, 21.39], [0.342, 9.204, 13.844], [8.601, 0.721, 15.366], [5.169, 1.253, 15.365], [1.372, 2.524, 14.759], [7.216, 8.282, 14.048], [8.773, 1.386, 19.377], [1.645, 5.651, 17.792], [0.79, 7.903, 15.703], [10.445, 5.51, 19.601], [10.437, 8.007, 19.267], [3.943, 5.681, 13.38], [3.205, 4.0, 17.291], [10.575, 2.896, 19.333], [8.858, 8.088, 16.546], [6.743, 9.404, 17.531], [4.579, 0.143, 13.602], [2.351, 6.256, 14.617], [10.49, 9.422, 17.339], [9.592, 2.623, 14.791], [5.289, 2.619, 21.177], [8.586, 5.587, 18.021], [8.734, 9.879, 13.701], [7.022, 2.341, 15.067], [3.255, 0.171, 19.388], [6.807, 5.507, 19.472], [1.242, 4.578, 14.025], [9.96, 4.746, 12.766], [5.994, 4.815, 17.092], [8.537, 0.076, 11.752], [0.334, 0.151, 15.482]]}, "notes_on_the_results": {"known_limit": "Where our DFT code holds a lanthanide's 4f shell in the core, it uses pslibrary's PAW files with an added f projector. That projector was set by agreement with VASP, so a repeat in VASP isn't wholly independent. "}, "run_times": ["melt and quench of 2 cells with the learned potential PET-MAD, 64 runs (174 atoms): 2,765 to 5,926 s each on 4 vCPUs (AMD EPYC, Intel Xeon).", "r²SCAN relaxation in our DFT code, 128 runs (174 atoms): 174 to 1,104 s each on 16 vCPUs (AMD EPYC, Intel Xeon).", "HSE06 single point in our DFT code, 4 runs (174 atoms): 585 to 1,023 s each on 16 vCPUs (AMD EPYC, Intel Xeon)."]}